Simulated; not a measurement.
{"formula": "TiNbNi2Si4", "space_group": "P4mm", "property": "electric field gradients and quadrupole couplings", "method": {"name": "r²SCAN", "program": "our DFT code", "known_error": "In our tests on 74 crystals, none a known magnet or with a U, 83 quadrupole couplings lay typically 10% from the measured ones, but small ones can be far off, and in four salts with nearly degenerate d orbitals Fe's Mössbauer splittings were mostly 1.6 to 3 times too large."}, "notes": ["The gradients are for atoms at rest. Vzz is the tensor's principal value of largest size. A coupling is the size of eQVzz/h, for the isotope's tabulated quadrupole moment Q (Stone, IAEA, INDC(NDS)-0833, 2021). A site's number counts its element's sites in the structure's order.", "The gradient at Ni is less sure than the known error says. In our repeats of gradients over 0.3 × 10²¹ V/m² that passed our other checks, our DFT code's and VASP's sizes differed by over a quarter at 17 of 48 sites of Ni and 12 of 44 of Ir, against 4% of all others.", "The gradients are those of the magnetic state, whose order, uneven filling of the orbitals or slight distortion can give a site a gradient or an asymmetry that the structure's symmetry forbids. Where it makes a site's atoms differ, the largest is given. An NQR line leaves out the hyperfine field of that order, which would split it."], "caution": "Some of these results are doubtful; see the notes after them.", "structure": {"cell": {"a": 3.56, "c": 8.547}, "sites": [["Ti", "1a", 0, 0, 0], ["Nb", "1b", 0.5, 0.5, 0.4639], ["Ni", "2c", 0.5, 0, 0.7381], ["Si", "1a", 0, 0, 0.5665], ["Si", "1b", 0.5, 0.5, 0.9064], ["Si", "2c", 0.5, 0, 0.2294]], "relaxed_in": "r²SCAN", "starting_structure": "a calculated one from the Open Quantum Materials Database"}, "values": {"sites": {"Ti": {"Vzz_1e21_V_per_m2": -1.63, "asymmetry": 0.0, "isotope": "49Ti", "quadrupole_coupling_size_MHz": 9.75, "highest_NQR_line_MHz": 2.09}, "Nb": {"Vzz_1e21_V_per_m2": -3.25, "asymmetry": 0.0, "Vzz_axis": "along c", "isotope": "93Nb", "quadrupole_coupling_size_MHz": 25.1, "highest_NQR_line_MHz": 4.18}, "Ni": {"Vzz_1e21_V_per_m2": -0.77, "asymmetry": 0.25, "isotope": "61Ni", "quadrupole_coupling_size_MHz": 3.01, "highest_NQR_line_MHz": 1.52}, "Si1": {"Vzz_1e21_V_per_m2": 2.56, "asymmetry": 0.0}, "Si2": {"Vzz_1e21_V_per_m2": 2.3, "asymmetry": 0.0}, "Si3": {"Vzz_1e21_V_per_m2": -3.49, "asymmetry": 0.01}}}, "ground_state": {"method": "r²SCAN", "program": "our DFT code", "energy_above_hull_meV_per_atom": 69, "magnetic_order": "ferromagnetic"}, "notes_on_the_results": {"notes": ["By Löwdin's projections, Nb's d orbitals hold 4.59 electrons, and dxy + dx²−y² − (dxz + dyz)/2 − dz² is −0.01, with z along the axis of Vzz. These counts move charge from anions to cations, so they compare only between sites with like neighbours, and to about 0.03 electron. A positive imbalance makes Vzz more positive, but uneven p orbitals, which aren't counted, often outweigh it.", "At Ti, Ni, Si1, Si2 and Si3, a coarser mesh of k-points may change the gradient by up to a quarter, or by 0.04 × 10²¹ V/m² where it is small.", "The remaining notes are on the crystal's structure and ground state.", "DFT often gives a metal weak moments that the real one lacks, so this one's may not be real."]}, "run_times": {"this_property": ["Our DFT code, r²SCAN single point with electric field gradients, 2 runs (8 atoms, spin-polarised): 44 s (1,620 k-points) and 76 s (3,584 k-points) on 16 vCPUs (AMD EPYC).", "Our DFT code, r²SCAN single point (8 atoms, 784 k-points, spin-polarised): 1.8 min on 4 vCPUs (AMD EPYC).", "Together these used 39 vCPU-minutes."]}}